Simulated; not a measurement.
{"formula": "Cu2Al2Te3S", "space_group": "C2", "property": "Seebeck coefficient against doping and temperature", "of": {"carriers": "electrons"}, "method": {"name": "Boltzmann equation at a constant relaxation time, on HSE06's bands with spin–orbit coupling, as our own script fitted them to its levels and r²SCAN's", "program": "The DFT code and BoltzTraP2 26.3.1"}, "notes": ["BoltzTraP2 interpolated the bands from 314 k-points that symmetry leaves distinct, and misses further points near the edges by about 1 meV.", "Each mass is that of one parabolic band with as many electrons and the same conductivity or Seebeck coefficient.", "The values without an axis are for grains of all orientations side by side. In so low a symmetry the axes are the conductivity's principal ones, which are found anew at each doping and temperature.", "While one sign of carrier conducts, the coefficient depends on how the relaxation time changes with energy, and not on its length. The second set of values has scattering in proportion to the density of states, which in doped crystals missed measurements by more, nearly always falling short, and sometimes had the wrong sign.", "Doping only moves the Fermi level in the static crystal's bands, which is crude at 10²¹ per cm³. Phonon drag and polarons are left out, and whether the crystal can be so doped or so heated isn't calculated.", "The remaining notes are on the crystal's structure and ground state.", "r²SCAN+rVV10 puts Cu's and Ag's filled d levels too high, so such a compound's gap is typically 0.6 to 1.1 eV too narrow, and can close."], "caution": "Some of these results are doubtful; see the notes after them.", "values": {"net_doping_per_cm3": [1e+18, 1e+19, 1e+20, 1e+21], "seebeck_coefficient_microvolt_per_K": {"300 K": [-316, -139, -55, null], "600 K": [-421, -234, -124, null], "900 K": [-518, -328, -190, -103]}, "seebeck_coefficient_with_scattering_by_density_of_states_microvolt_per_K": {"300 K": [-262, -94, 7, null], "600 K": [-349, -161, -16, null], "900 K": [-408, -215, -52, -9]}, "seebeck_coefficient_by_axis_microvolt_per_K": {"best conducting": {"300 K": [-317, -140, -53, null], "600 K": [-422, -235, -121, null], "900 K": [-518, -328, -190, -110]}, "second": {"300 K": [-316, -140, -53, null], "600 K": [-422, -234, -119, null], "900 K": [-516, -326, -186, -110]}, "third": {"300 K": [-313, -136, -60, null], "600 K": [-419, -233, -135, null], "900 K": [-522, -332, -196, -88]}}, "conductivity_over_relaxation_time_1e18_per_ohm_m_s": {"300 K": [0.11, 1.0, 7.7, null], "600 K": [0.094, 0.91, 7.5, null], "900 K": [0.082, 0.8, 6.9, 51]}, "conductivity_over_relaxation_time_by_axis_1e18_per_ohm_m_s": {"best conducting": {"300 K": [0.11, 1.1, 8.6, null], "600 K": [0.1, 1.0, 8.2, null], "900 K": [0.09, 0.88, 7.6, 57]}, "second": {"300 K": [0.11, 1.1, 8.4, null], "600 K": [0.1, 0.98, 8.0, null], "900 K": [0.087, 0.85, 7.3, 53]}, "third": {"300 K": [0.09, 0.85, 6.0, null], "600 K": [0.078, 0.75, 6.2, null], "900 K": [0.068, 0.67, 5.9, 44]}}, "fermi_level_above_the_conduction_band_bottom_eV": {"300 K": [-0.03, 0.05, 0.25, null], "600 K": [-0.12, 0.01, 0.22, null], "900 K": [-0.24, -0.06, 0.17, 0.49]}, "conductivity_mass_in_electron_masses": {"300 K": [0.27, 0.28, 0.37, null], "600 K": [0.3, 0.31, 0.38, null], "900 K": [0.34, 0.35, 0.41, 0.55]}, "seebeck_mass_in_electron_masses": {"300 K": [0.25, 0.25, 0.4, null], "600 K": [0.28, 0.3, 0.51, null], "900 K": [0.4, 0.43, 0.63, 1.2]}, "highest_power_factor_over_relaxation_time_1e10_W_per_m_K2_s": {"300 K": 8.8, "600 K": 30, "900 K": 55}, "doping_at_that_power_factor_per_cm3": {"300 K": 6e+20, "600 K": 8e+20, "900 K": 1e+21}, "seebeck_coefficient_at_that_power_factor_microvolt_per_K": {"300 K": -48, "600 K": -82, "900 K": -105}, "with_a_coefficient_of_at_least_100_microvolt_per_K": {"highest_power_factor_over_relaxation_time_1e10_W_per_m_K2_s": {"300 K": 1.9, "600 K": 27}, "doping_at_that_power_factor_per_cm3": {"300 K": 1e+19, "600 K": 4e+20}, "seebeck_coefficient_at_that_power_factor_microvolt_per_K": {"300 K": -132, "600 K": -101}}, "gap_of_these_bands_eV": 1.95}, "structure": {"cell": {"a": 12.879, "b": 5.823, "c": 5.836, "beta": 116.21}, "sites": [["Cu", "4c", 0.1137, 0, 0.8369], ["Al", "4c", 0.1178, 0.4522, 0.387], ["Te", "2a", 0, 0.7277, 0], ["Te", "4c", 0.2496, 0.7212, 0.7611], ["S", "2b", 0, 0.229, 0.5]], "relaxed_in": "r²SCAN+rVV10", "starting_structure": "a calculated one from the Open Quantum Materials Database"}, "ground_state": {"method": "r²SCAN+rVV10", "program": "dft", "energy_above_hull_meV_per_atom": 33, "magnetic_order": "none"}, "notes_on_the_results": {"notes": ["The bands are r²SCAN's, corrected by a fit to HSE06's own levels at 53 k-points. Near the edges the fit misses a point that is left out of it by about 4 meV, on average.", "The bands have a gap of 1.95 eV, against a gap of 1.39 eV in r²SCAN with spin–orbit coupling.", "Within 0.3 eV of their bottom, the conduction bands have minima at Γ (one valley) and at the zone-boundary point k = (1, 0, 0) (one valley, 0.27 eV higher). Here k is in the reciprocal axes of the conventional cell. Valleys with a barrier of under 15 meV between them count as one.", "A null Seebeck coefficient at one doping is where the Fermi level would lie over 0.5 eV beyond the gap, which wasn't calculated.", "The highest power factor is sought among the dopings of 10¹⁷ to 10²¹ per cm³ that give the coefficient the carriers' own sign, and leave the Fermi level within 0.5 eV of the gap. At 300 and 600 K its coefficient is under 100 μV/K in size, so the carriers' own conduction of heat would leave a poor thermoelectric."], "on_the_method": {"known_error": "In our only tests with gaps over 1 eV in r²SCAN, on three oxides and TiCoSb, whose gaps reach 2.2 eV, it fell short of all 14 measured coefficients, typically by a third."}}, "run_times": {"this_property": ["r²SCAN single point, 2 runs (8 atoms): 8 s (48 k-points) and 55 s (200 k-points) on 4 vCPUs.", "r²SCAN single point with band energies, 2 runs (8 atoms, 48 k-points): 7 s (bands at 20 k-points) and 31 s (bands at 106 k-points) on 4 vCPUs.", "r²SCAN+SOC single point with band energies, 8 runs (8 atoms, 48 k-points): from 8 s (bands at 4 k-points) to 36 s (bands at 106 k-points) on 16 vCPUs (AMD EPYC), summing to 2.9 min.", "Gaussian-process model of a hybrid's correction to the bands, 3 runs: 2 s each on 4 vCPUs (AMD EPYC), summing to 6 s.", "HSE06+SOC single point with band energies, 2 runs (8 atoms, 16 k-points, light settings): 3.1 min (bands at 20 k-points) and 4.2 min (bands at 26 k-points) on 16 vCPUs (AMD EPYC).", "BoltzTraP2, band interpolation and Boltzmann transport (8 atoms, 14 bands, 314 irreducible k-points): 24 s on 4 vCPUs (AMD EPYC).", "BoltzTraP2, band interpolation and search for valleys (8 atoms, 14 bands, 314 irreducible k-points): 18 s on 4 vCPUs (AMD EPYC).", "Together these used 2.9 vCPU-hours."]}}